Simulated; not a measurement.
{"formula": "YFeBN", "space_group": "P4/nmm", "property": "relaxed structure and formation energy", "method": {"name": "r²SCAN", "program": "dft", "known_error": "On magnetic metals in our tests, it missed measured formation enthalpies by 0.08 eV per atom and volumes by 2% on average. Its competing phases and elements may have used any of our builds. Put on one zero, their energies agreed within 0.13 meV per atom in nine of ten, but about one magnetic run in fifty ended in another state."}, "notes": ["A learned potential took the relaxation's first steps, and DFT finished it. No distortion of lower symmetry was looked for, except any that an order of spins or orbitals brings, so the crystal may be unstable against one.", "The hull is built from a list of measured and predicted phases of these elements, in the same method. Most of those were relaxed by a learned potential and then loosely by DFT, which in a few left the potential's cell as it was.", "In our tests the cohesive energies of 22 transition metals missed by 0.4 eV per atom on average, and a compound carries its elements' errors in proportion.", "The states at the Fermi level are averaged over about 0.1 eV.", "Our list of phases has no other structure of this formula, so none was compared.", "r²SCAN can give a metal moments that are too large, or that the real one lacks, and can choose the wrong order."], "values": {"formation_energy_eV_per_atom": -1.085, "energy_above_hull_meV_per_atom": 41, "cohesive_energy_eV_per_atom": 6.03, "band_gap_eV": 0.0, "states_at_fermi_level_per_eV_per_atom": 0.4, "unenhanced_sommerfeld_coefficient_mJ_per_K2_per_mol_of_atoms": 0.95, "density_g_per_cm3": 6.09, "volume_Å3_per_atom": 11.57, "magnetic_order": "antiferromagnetic", "kind_of_order_is_decided_in_this_method": true, "net_moment_μB_per_formula_unit": 0.0, "dimensions_of_bonding": 3, "is_polar": false, "nearest_neighbours_Å": {"B–N": 1.47, "Fe–B": 2.18, "Y–N": 2.38}, "neighbours": {"Y": "5 N (1 at 2.38 and 4 at 2.44 Å), 4 B at 2.74 Å, 4 Fe at 3.12 Å and 8 Y (4 at 3.45 and 4 at 3.55 Å)", "Fe": "4 B at 2.18 Å, 4 Fe at 2.44 Å and 4 Y at 3.12 Å [FeB₄ tetrahedron, angles 104 to 112°]", "B": "1 N at 1.47 Å, 4 Fe at 2.18 Å and 4 Y at 2.74 Å", "N": "1 B at 1.47 Å and 5 Y (1 at 2.38 and 4 at 2.44 Å)"}, "lowest_mixture_of_other_formulas": [{"formula": "YN", "space_group": "Fm-3m", "share_of_atoms": 0.444, "formation_energy_eV_per_atom": -1.959, "structure_is_from": "the Materials Project"}, {"formula": "Fe2B", "space_group": "I4/mcm", "share_of_atoms": 0.333, "formation_energy_eV_per_atom": -0.243, "structure_is_from": "the Materials Project"}, {"formula": "YFeB4", "space_group": "Pbam", "share_of_atoms": 0.167, "formation_energy_eV_per_atom": -0.586, "structure_is_from": "the Materials Project"}, {"formula": "BN", "space_group": "P6_3/mmc", "share_of_atoms": 0.056, "formation_energy_eV_per_atom": -1.379, "structure_is_from": "the Materials Project"}], "energy_above_that_mixture_meV_per_atom": 41}, "structure": {"origin_choice": 2, "cell": {"a": 3.445, "c": 7.796}, "sites": [["Y", "2c", 0.25, 0.25, 0.334], ["Fe", "2a", 0.75, 0.25, 0], ["B", "2c", 0.25, 0.25, 0.8277], ["N", "2c", 0.25, 0.25, 0.6396]], "relaxed_in": "r²SCAN", "before_relaxation": {"source": "a calculated one from the Alexandria database", "space_group": "P4/nmm", "origin_choice": 2, "cell": {"a": 3.46, "c": 7.753}, "sites": [["Y", "2c", 0.25, 0.25, 0.3347], ["Fe", "2a", 0.75, 0.25, 0], ["B", "2c", 0.25, 0.25, 0.8352], ["N", "2c", 0.25, 0.25, 0.6426]]}}, "notes_on_the_results": {"notes": ["Through its 5 N, Y shares edges with 8 Y, and corners with 4 Y (Y–N–Y 170°). That count leaves out Fe and B.", "The formation energy is relative to hcp Y (ferromagnetic in r²SCAN, unlike the real metal; the moments lower that metal by about 40 meV per Y atom), ferromagnetic bcc Fe, α-rhombohedral B and N₂ molecules."]}, "run_times": {"relaxation_and_ground_state": ["The learned potential PET-OMat, first guess at the structure, which DFT may not use (8 atoms): 7 s on 4 vCPUs (AMD EPYC).", "r²SCAN single point, 13 runs: from 7 s (8 atoms, 486 k-points, light settings) to 36 s (8 atoms, 968 k-points, spin-polarised) on 4 vCPUs (AMD EPYC), summing to 3.5 min.", "r²SCAN single point, 12 runs (spin-polarised): from 9 s (16 atoms, 256 k-points, light settings) to 22 s (32 atoms, 128 k-points, light settings) on 16 vCPUs (AMD EPYC), summing to 2.7 min.", "r²SCAN relaxation, 5 runs (spin-polarised): from 9 s (8 atoms, 432 k-points, 7 steps) to 15 s (8 atoms, 968 k-points, 7 steps) on 16 vCPUs (AMD EPYC), summing to 60 s.", "r²SCAN single point with band energies (16 atoms, 484 k-points, bands at 141 k-points, spin-polarised): 22 s on 16 vCPUs (AMD EPYC).", "Together these used 80 vCPU-minutes."]}}